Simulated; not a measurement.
{"formula": "CsNaTiBr6", "space_group": "P312", "property": "refractive index and optical absorption", "method": {"name": "r²SCAN+rVV10 by independent particles, moved to HSE06's gap, without excitons, local fields, phonons or spin–orbit coupling", "program": "dft", "known_error": "In our tests on 54 crystals with direct gaps over 1.2 eV, it missed the refractive index measured below the gap by 3% on average, while Abbe numbers were about a quarter too high, and absorption near the edge was often only half the measured."}, "notes": ["The onsets share the error of HSE06's gap. We have no test on such crystals, and in our tests on other compounds of early transition metals HSE06 was usually wider than the measured gap, mostly an edge of absorption, by 0.4 to 1.0 eV.", "The remaining notes are on the crystal's structure and ground state.", "The gap of a halide in r²SCAN+rVV10 is typically 25 to 35% too narrow, by our tests."], "caution": "Some of these results are doubtful; see the notes after them.", "structure": {"cell": {"a": 7.1, "c": 7.784}, "sites": [["Cs", "1a", 0, 0, 0], ["Na", "1d", "1/3", "2/3", 0.5], ["Ti", "1f", "2/3", "1/3", 0.5], ["Br", "6l", 0.3854, 0.0396, 0.6889]], "relaxed_in": "r²SCAN+rVV10", "starting_structure": "a calculated one from the Alexandria database"}, "values": {"refractive_index_at_long_wavelengths": 1.86, "electronic_permittivity": 3.45, "refractive_index_at_589_nm": 1.99, "refractive_index_at_589_nm_by_polarisation": {"across c": 2.0, "along c": 1.97}, "birefringence_at_long_wavelengths": 0.01, "birefringence_at_589_nm": 0.029, "abbe_number": 6.7, "onset_of_direct_absorption_at_1_per_μm_eV": 2.97, "onset_above_band_gap_eV": 0.02, "onset_of_direct_absorption_at_10_per_μm_eV": 3.06, "direct_absorption_at_589_nm_per_μm": 0, "efficiency_of_an_ideal_solar_cell_0.5_μm_thick_by_direct_absorption_percent": 4.9}, "ground_state": {"method": "r²SCAN+rVV10", "program": "dft", "energy_above_hull_meV_per_atom": 83, "magnetic_order": "none"}, "notes_on_the_results": {"notes": ["Every transition is moved up by 0.93 eV, which makes the least direct gap 2.96 eV, as in HSE06. That is also its band gap, to within 0.02 eV.", "The transition across r²SCAN+rVV10's least direct gap, at M, is weak: its Kane energy 2|p|²/m is 0.02 eV, as a mean over polarisations (0.03 across c and 0.00 along c). The first transition at that point whose mean Kane energy is 1 eV or more lies 2.14 eV higher. But absorption is strong just above that gap, so the transition across the least direct gap doesn't describe the edge.", "The polarisations' onsets lie close together: their spread, from where one reaches 1 per μm to where all do, is 0.04 eV.", "Up to 10 eV, the mean ε₂, smoothed by 0.1 eV, has peaks of 5.4 at 3.7 eV, 3.6 at 5.1 eV and 4.2 at 6.5 eV.", "Sunlight (AM1.5G) offers 2.1 mA/cm² above the band gap of 2.95 eV, of which a film 500 nm thick on a mirror, with no reflection at its front, absorbs 2.0. With only the radiative loss of a perfect absorber with that gap, a film's efficiency would be 4.9%.", "Spin–orbit coupling, which is left out, narrows the band gap by 0.07 eV, and may move the onsets by as much."]}, "run_times": {"this_property": ["HSE06 single point with band energies (9 atoms, 48 k-points, bands at 3 k-points): 56 s on 16 vCPUs (Intel Xeon).", "r²SCAN+rVV10 single point with independent-particle optics (9 atoms, 4×4×4 k-mesh, 99 bands, k·p interpolation between the k-points): 43 s on 4 vCPUs (Intel Xeon).", "r²SCAN+rVV10 single point with independent-particle optics (9 atoms, 4×4×4 k-mesh, 1 k-point for the optics, 25 empty bands): 32 s on 4 vCPUs (Intel Xeon).", "Together these used 20 vCPU-minutes."]}}